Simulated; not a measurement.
{"property": "capture of carriers at a defect's level", "host": "monoclinic ZrO₂", "formula": "ZrO2", "space_group": "P2_1/c", "defect": "a vacancy of O", "symbol": "v_O", "level": "(+2/+1)", "lies_on": "site 2 of O's 2 kinds (3 Zr at a mean 2.09 Å in the crystal)", "series": ["Capture at the levels of v_O in monoclinic ZrO₂", "Capture at the (+2/+1) level of v_O in monoclinic ZrO₂, alone and with a neighbouring defect", "Capture at the (+2/+1) level of defects on a site of O in monoclinic ZrO₂", "Capture at the (+2/+1) level of a vacancy on an anion's site, in several hosts"], "method": "Every value is calculated by DFT, and not measured, in our plane-wave PAW DFT code. Each is under its method's name: the screened hybrid HSE06; DD-r²SCAN, which is r²SCAN with a share of 1/ε∞ = 0.206 of unscreened exact exchange; the middle-range hybrid HISS; or plain r²SCAN, whose gap is too narrow. The cell has 144 sites, on r²SCAN's lattice, with one mean-value k-point and smooth cutoffs centred on 510 eV (HSE06 and HISS) and 540 eV (DD-r²SCAN and r²SCAN). Each charge's start came from a search of many sites, shapes and spins in r²SCAN and HSE06, on an earlier build. HSE06 relaxed those starts. To find two states that a downhill path joins, one charge's structure is then given the other charge and relaxed. Each method relaxed both states at those spins, and followed each along the line through the minima, with closed shells kept unpolarised. Lower electronic states were searched for at both minima's structures, and not at the other points. The points take a looser SCF tolerance than the default, which moved a test's energy by under 0.2 meV. Where the carrier leaves its orbital on the defect, the difference of the two curves is extended as a straight line. Levels have Kumagai and Oba's correction (Phys. Rev. B 89, 195205), and count from that method's own band edges. The ions beyond the cell are added, as a second vibration that a point charge displaces, to the relaxation energies, Huang–Rhys factors, light, barriers and cross-sections. Cross-sections follow Alkauskas, Yan and Van de Walle (Phys. Rev. B 90, 075202), on each method's anharmonic curves. All take HSE06's electron–phonon coupling with the bands within 26 meV of the edge, uncorrected for the cell's charge, and a point charge's Sommerfeld factor at HSE06's harmonic mean mass. That analysis is by our own code. There is no spin–orbit coupling, dispersion term, vibrational entropy or narrowing of the gap by vibrations.", "lab_check": {"result": "This kind missed most of the marks that were set before it was compared with measurements. Only its levels passed. The figures are HSE06's, mostly for Si, Ge and GaN, and no gate oxide or silicon nitride was checked.", "levels": "Passed in HSE06 and DD-r²SCAN, and missed in the other two. 55 of 57 were found, and missed by 0.13 eV on average (10% of the gap), and by up to 0.67. DD-r²SCAN's missed by 0.13, HISS's by 0.18 and r²SCAN's by 0.28. Differences within a host missed by 0.14 eV, which is 90% of their mean size, though those over 0.2 eV had the right sign in 93% of pairs. The only three in oxides (Ga₂O₃ and ZnO) were all about 0.4 eV too shallow (34 to 71% of their depth). HSE06's gaps of GaN and AlN are 8% too narrow, and the other hybrids' 5 to 16% too wide. Oxides' gaps may be further off.", "relaxation_energies": "Missed. 20 were too large by 0.17 eV on average (53% of the measured mean), as an offset and not a factor, and the other hybrids' were larger still. In GaN about 0.07 eV of that comes from how the measured ones are defined. Changes within a host were good to 28%, and those over 0.1 eV had the right sign in 96% of pairs. Ten phonon energies were 37% too low, largely as they leave out the ions beyond the cell.", "light": "Missed. All 16 energies were too low, by 0.45 eV on average (17%; DD-r²SCAN's missed by 12% and HISS's by 11%) and by up to 1.3 in ZnO, though changes over 0.2 eV within a host all had the right sign. Ten widths in GaN were within 11% on average, but their order was unreliable.", "cross_sections": "Missed badly. 30 of 44 got a value. The 16 that release under three times their relaxation energy were off by a median factor of 10, and by up to 10⁵. The other 14 were off by a median factor of about 6,000, and by up to 10¹⁰ or more, nearly all too low, as were all 7 at attractive centres.", "barriers": "Missed. The cross-sections' own had a value for only 11, which missed by 0.02 eV on average, or as much as their size. Of the 16 classical barriers on the curves, 8 were under 0.1 eV, and the rest were 0.12 to 2.3 eV. So a high barrier or a small cross-section here doesn't show that the real capture is slow."}, "known_error": "A random sample, of 69 levels of 25 defects, was repeated in HSE06 in a cell about twice as large, at one k-point. In gaps over 2 eV the levels moved by 0.3% of the gap on average, the relaxation energies by 1.5% of their mean and the barriers by 5% of theirs. In narrower gaps those were 1.3%, 7% and 27%, the last mostly in a few cases. Cross-sections typically moved under twofold, but at worst by over 10⁵ (in Ge). By the later, fuller set of those repeats, about one in nine distances between the minima, and one in seven Huang–Rhys factors, moved by 10% or more. Searching 26 crossings in all coordinates changed their barriers by about 20% of their mean, and lowered 5 by over 0.1 eV. In a small cell, VASP's HSE06 repeated 172 sums of the two relaxation energies to 0.3% of their mean in the wider gaps, and to 0.5% in the narrower. In one more it ended in another electronic state, and was 55% higher. A barrier that rests on an extended curve is rough. Searching 61 defects again, with three times the random moves, found a lower state at 7 of their 183 stable charges (4%).", "definitions": "Q is the mass-weighted distance along the straight line from the higher charge's minimum (x = 0) to the lower's (x = 1). A charge's relaxation energy is its energy at the other's structure above its own minimum. Its phonon energy is from the cell's curvature along Q about that minimum, and its Huang–Rhys factor counts the phonons in its relaxation. A barrier on the curves is the least classical energy at which the two states meet, with the carrier at its band's edge. Tunnelling or a crossing off the line can make a real activation energy far lower, and a repulsive centre's field adds to it. Marcus's is (released − λ)²/4λ, for the mean relaxation energy λ, where the two are within twofold. A capture is inverted if it releases more than the final charge's relaxation energy. Light's energies are vertical ones, between the level and that band's edge. They're given where they lie in the gap and both charges keep the carrier on the defect, and don't show that it glows. A width is at half height, for a Gaussian. It takes one vibration along the line for all those in the cell, and so is narrower than they would give wherever soft and stiff ones both take part. A cross-section is for direct capture by many phonons alone, into one final structure, and is the coefficient over √(3kT/m), with the density-of-states mass. It leaves out capture through excited or hydrogen-like states, other vibrations, Auger capture and light, so a real one can be far larger. The carrier is taken to be in its band, though many oxides trap holes by themselves. A host's atom between the sites, with an empty site beside it, has sometimes just swung aside by about 1 Å, with its bonds whole. A small v is a vacancy.", "notes_with_values_in_HSE06_unless_they_name_another_method": ["In this host HSE06 traps a hole with no defect, about 0.18 eV from its band's edge. So a defect binds one only by as much as its level is deeper than that."], "band_gap_eV": {"HSE06": 5.29, "DD-r²SCAN": 6.01, "HISS": 6.14, "r²SCAN": 4.15}, "level_above_valence_band_eV": {"HSE06": 3.7, "DD-r²SCAN": 4.0, "HISS": 4.29, "r²SCAN": 2.86}, "distance_between_the_minima_u½Å": {"HSE06": 2.61, "DD-r²SCAN": 2.62, "HISS": 2.63, "r²SCAN": 2.59}, "longest_move_of_an_atom_Å": {"HSE06": 0.21, "DD-r²SCAN": 0.2, "HISS": 0.21, "r²SCAN": 0.19}, "part_of_each_relaxation_energy_from_ions_beyond_the_cell_eV": 0.27, "states": [{"charge": 2, "net_spin_μB": 0, "structure_in_HSE06": "A 3-fold site of O is empty.", "relaxation_energy_eV": {"HSE06": 1.15, "DD-r²SCAN": 1.18, "HISS": 1.24, "r²SCAN": 1.07}, "phonon_energy_meV": {"HSE06": 33, "DD-r²SCAN": 33, "HISS": 34, "r²SCAN": 32}, "Huang_Rhys_factor": {"HSE06": 30.0, "DD-r²SCAN": 30.0, "HISS": 31.0, "r²SCAN": 28.0}}, {"charge": 1, "net_spin_μB": 1, "structure_in_HSE06": "A 3-fold site of O is empty.", "relaxation_energy_eV": {"HSE06": 1.1, "DD-r²SCAN": 1.15, "HISS": 1.2, "r²SCAN": 1.02}, "phonon_energy_meV": {"HSE06": 33, "DD-r²SCAN": 34, "HISS": 35, "r²SCAN": 32}, "Huang_Rhys_factor": {"HSE06": 28.0, "DD-r²SCAN": 29.0, "HISS": 30.0, "r²SCAN": 26.0}}], "electron_capture": {"reaction": "v_O(+2) + e⁻ → v_O(+1)", "centre": "attractive", "energy_released_eV": {"HSE06": 1.59, "DD-r²SCAN": 2.01, "HISS": 1.85, "r²SCAN": 1.29}, "barrier_rests_on_an_extended_curve_in": "HSE06, DD-r²SCAN, HISS and r²SCAN", "barrier_on_the_curves_eV": {"HSE06": 0.06, "r²SCAN": 0.02}, "Marcus's_barrier_eV": {"HSE06": 0.05, "DD-r²SCAN": 0.15, "HISS": 0.08, "r²SCAN": 0.01}, "emitted_light_eV": {"HSE06": 0.49, "DD-r²SCAN": 0.86, "HISS": 0.65, "r²SCAN": 0.27}, "its_width_at_0_K_eV": {"DD-r²SCAN": 0.52}, "absorbed_light_that_frees_the_carrier_eV": {"HSE06": 2.74, "DD-r²SCAN": 3.18, "HISS": 3.09, "r²SCAN": 2.36}, "doubts_on_the_cross_section": "A value over 1.4e-14 cm² passes what s-wave scattering allows at 300 K, so it only shows that the capture is very fast.", "direct_multiphonon_cross_section_at_300_K_cm²": {"HSE06": 1.8e-14, "DD-r²SCAN": 1.1e-15, "HISS": 7.3e-15, "r²SCAN": 5e-14}, "its_range_among_the_hybrids_in_decades": 1.2, "in_HSE06": {"coupling_eV_per_u½Å": 0.012, "coupling_taken_at": "v_O(+1)", "Sommerfeld_factor_at_300_K": 19.0, "coefficient_at_300_K_cm³_per_s": 1.2e-07, "cross_section_cm²": {"150 K": 2.4e-14, "450 K": 1.6e-14}, "its_activation_energy_near_300_K_eV": -0.01}}, "hole_capture": {"reaction": "v_O(+1) + h⁺ → v_O(+2)", "centre": "repulsive", "energy_released_eV": {"HSE06": 3.7, "DD-r²SCAN": 4.0, "HISS": 4.29, "r²SCAN": 2.86}, "Marcus's_barrier_eV": {"HSE06": 1.47, "DD-r²SCAN": 1.73, "HISS": 1.93, "r²SCAN": 0.79}, "emitted_light_eV": {"HSE06": 2.55, "DD-r²SCAN": 2.83, "HISS": 3.05, "r²SCAN": 1.79}, "its_width_at_0_K_eV": {"HSE06": 0.54, "DD-r²SCAN": 0.54, "HISS": 0.56, "r²SCAN": 0.52}, "absorbed_light_that_frees_the_carrier_eV": {"HSE06": 4.8, "DD-r²SCAN": 5.15, "HISS": 5.49, "r²SCAN": 3.88}, "doubts_on_the_cross_section": "In HSE06 the capture releases over three times its relaxation energy, where one vibration gives far too little, and other routes usually take over.", "direct_multiphonon_cross_section_at_300_K_cm²": {"HSE06": "under 1e-24", "DD-r²SCAN": "under 1e-24", "HISS": "under 1e-24", "r²SCAN": "under 1e-24"}, "in_HSE06": {"coupling_eV_per_u½Å": 0.0076, "coupling_taken_at": "v_O(+2)", "Sommerfeld_factor_at_300_K": 0.0033}}, "agreement_between_methods": {"the_level_lies": {"in the gap's upper half": "HSE06, DD-r²SCAN, HISS and r²SCAN"}, "the_lower_barrier_on_the_curves_is": {"the electron's": "HSE06, DD-r²SCAN, HISS and r²SCAN"}, "the_electron's_capture_is": {"inverted": "HSE06, DD-r²SCAN, HISS and r²SCAN"}, "the_hole's_capture_is": {"inverted": "HSE06, DD-r²SCAN, HISS and r²SCAN"}, "range_of_λ_among_the_hybrids_as_percent_of_its_mean": 8}, "atoms_in_HSE06": {"orbital_that_takes_the_carrier": "By Löwdin's projections at x = 0.5 and one k-point, which can make like atoms differ, it has 33% on Zr2 (mostly d), 24% on Zr3 (mostly d) and 19% on Zr1 (mostly d), and 2% on the half of the atoms that is furthest from the defect.", "bonds_and_near_distances_that_change_most_Å_from_+2_to_+1": ["Zr1–Zr2 4.383 → 4.148", "Zr3–Zr1 3.818 → 3.614", "Zr3–Zr2 3.651 → 3.472", "Zr4–O1 2.431 → 2.257", "Zr1–O10 2.044 → 2.134", "Zr5–O2 2.185 → 2.102", "O8–Zr2 2.119 → 2.193", "O7–Zr2 2.022 → 2.089", "Zr3–O9 2.035 → 2.096"], "shortest_distances_between_a_vacancy's_neighbours_Å": ["Zr–Zr 3.65 → 3.47 (3.35 in the perfect crystal)", "Zr–Zr 3.82 → 3.61 (3.44 in the perfect crystal)", "Zr–Zr 4.38 → 4.15 (3.94 in the perfect crystal)"], "columns": "atom | place at x = 0, in Å from the defect's middle | move to x = 1, in Å | moments at x = 0 and 1, in μB | Bader charges likewise", "nearest_atoms": ["O1 | -1.94 0.44 -0.80 | -0.19 0.04 -0.08 | 0.00 0.03 | -1.41 -1.43", "Zr1 | -1.31 1.69 0.82 | 0.06 -0.09 -0.06 | 0.00 0.20 | 2.70 2.60", "Zr2 | 1.95 -1.20 0.33 | -0.12 0.05 -0.03 | 0.00 0.28 | 2.68 2.46", "Zr3 | -0.78 -0.76 -2.06 | 0.02 0.05 0.08 | 0.00 0.24 | 2.71 2.50", "O2 | 0.94 -1.68 -1.47 | 0.02 -0.05 -0.08 | 0.00 0.02 | -1.36 -1.37", "O3 | -0.34 0.68 2.39 | -0.03 0.07 0.10 | 0.00 0.02 | -1.36 -1.36", "O4 | 0.52 -2.45 1.05 | -0.01 -0.05 -0.01 | 0.00 0.01 | -1.34 -1.35", "O5 | 0.54 2.52 0.93 | 0.00 0.04 0.03 | 0.00 0.01 | -1.35 -1.35", "O6 | 0.43 0.81 -2.59 | 0.00 0.02 -0.01 | 0.00 0.01 | -1.35 -1.35", "O7 | 3.33 -2.26 -0.69 | -0.03 0.03 -0.01 | 0.00 0.01 | -1.36 -1.37", "O8 | 2.92 -2.18 1.93 | -0.04 0.03 0.00 | 0.00 0.01 | -1.38 -1.39", "O9 | -1.45 -2.17 -3.37 | 0.02 0.01 0.03 | 0.00 0.01 | -1.37 -1.38", "Zr4 | -2.99 1.99 -2.35 | 0.01 -0.02 0.01 | 0.00 0.01 | 2.73 2.73", "O10 | -2.30 3.08 1.95 | 0.03 -0.02 -0.01 | 0.00 0.01 | -1.37 -1.38", "Zr5 | 2.15 -3.27 -2.35 | 0.01 0.01 0.00 | 0.00 0.01 | 2.75 2.74"]}, "curves_in_HSE06": {"columns": "x | Q in u½Å | the cell's energy in eV above its own minimum, of v_O(+2) | of v_O(+1). Brackets mark a point that the curve leaves out, as one charge's electrons are changing their state there or before it, and a dash one that wasn't obtained.", "points": ["-1.71 | -4.47 | 2.604 | –", "-1.26 | -3.29 | 1.402 | –", "-0.83 | -2.16 | 0.601 | –", "-0.40 | -1.04 | 0.140 | (1.483)", "0.00 | 0.00 | 0.000 | 0.835", "0.25 | 0.65 | 0.055 | 0.483", "0.50 | 1.30 | 0.219 | 0.220", "0.75 | 1.96 | 0.493 | 0.056", "1.00 | 2.61 | 0.877 | 0.000", "1.40 | 3.64 | 1.712 | 0.147", "1.80 | 4.69 | 2.839 | 0.608", "2.20 | 5.74 | 4.260 | 1.407", "2.62 | 6.83 | 6.029 | 2.607"]}, "host_crystal": {"primitive_cell_Å": ["5.1534 0.0000 -0.0098", "0.0000 5.2249 0.0000", "-0.8617 0.0000 5.2606"], "supercell_matrix": [[-1, -2, -1], [1, -2, 1], [-2, 1, 1]], "nearest_image_Å": 12.5, "means_over_directions_in_r²SCAN": {"optical_permittivity": 4.86, "static_permittivity": 20.1, "mean_longitudinal_optical_phonon_meV": 87}, "masses_of_one_band_and_valley_in_HSE06": {"electron": {"density_of_states": 3.1, "harmonic_mean": 1.4}, "hole": {"density_of_states": 3.3, "harmonic_mean": 2.6}}}, "run_times": ["HSE06 relaxation and search for lower electronic states in our DFT code, 3 runs (143 atoms): 19 to 30 s each on one H200.", "HSE06 in our DFT code: both charges' relaxations, the points of both curves, and the searches for lower electronic states (143 atoms): 157 s on one H200.", "HSE06 relaxation of the perfect supercell, and band edges in the primitive cell, in our DFT code (144 atoms): 16 s on one H200.", "HSE06 electron–phonon couplings with the band edges in our DFT code (143 atoms): 124 s on one H200.", "DD-r²SCAN in our DFT code: both charges' relaxations, the points of both curves, and the searches for lower electronic states (143 atoms): 202 s on one H200.", "DD-r²SCAN relaxation of the perfect supercell, and band edges in the primitive cell, in our DFT code (144 atoms): 24 s on one H200.", "HISS in our DFT code: both charges' relaxations, the points of both curves, and the searches for lower electronic states (143 atoms): 299 s on one H200.", "HISS relaxation of the perfect supercell, and band edges in the primitive cell, in our DFT code (144 atoms): 33 s on one H200.", "r²SCAN in our DFT code: both charges' relaxations, the points of both curves, and the searches for lower electronic states (143 atoms): 589 s on 32 vCPUs (AMD EPYC).", "r²SCAN relaxation of the perfect supercell, and band edges in the primitive cell, in our DFT code (144 atoms): 12 s on 32 vCPUs (AMD EPYC)."]}